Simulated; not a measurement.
{"material": "amorphous Si₈₄Na₁₆ oxide", "nominal_atomic_percent": {"Na": 5.8, "O": 63.77, "Si": 30.43}, "how_its_cells_were_made": "The learned potential PET-MAD-S 1.6 cooled 6 melts of about 102 atoms (starting temperature 4300 to 4500 K) at 94 to 98 K/ps, with its pressure corrected to DFT's, to 45% of their starting temperature, and then to 300 K in a few ps. VASP, in r²SCAN+rVV10 without spin, then relaxed each glass's atoms and volume at 0 K. Springs kept the hot anions from pairing. So fast a quench leaves more disorder than a real glass has, and the composition may really crystallise or unmix.", "cell": "Number 6 of 6. One cell's values scatter about the glass's.", "atoms_in_the_cell": {"Na": 6, "O": 65, "Si": 31}, "structure": {"method": "A learned potential's quench, last relaxed in r²SCAN+rVV10 by our DFT code.", "cubic_cell_side_angstrom": 11.223, "positions_angstrom": {"Na": [[4.49, 0.78, 5.64], [5.9, 8.14, 11.08], [7.32, 1.16, 4.46], [5.57, 4.42, 6.91], [10.42, 7.28, 6.97], [4.48, 0.59, 1.77]], "O": [[4.07, 6.18, 2.57], [1.97, 10.16, 6.75], [7.92, 3.02, 7.74], [10.13, 6.0, 9.21], [2.28, 2.21, 9.1], [4.33, 1.35, 10.51], [8.76, 8.04, 10.27], [5.61, 5.62, 0.47], [4.48, 9.65, 6.36], [5.21, 9.96, 3.99], [3.36, 8.55, 8.44], [7.07, 6.12, 3.68], [7.59, 4.44, 5.59], [0.3, 2.9, 7.49], [10.21, 9.43, 7.51], [2.74, 5.83, 4.94], [8.96, 10.43, 5.39], [8.34, 10.12, 0.44], [7.16, 11.1, 2.61], [1.44, 6.17, 9.78], [5.76, 7.88, 8.31], [6.39, 1.41, 6.42], [7.0, 7.73, 5.8], [4.6, 3.68, 1.96], [8.18, 7.0, 7.93], [0.01, 5.7, 5.31], [10.72, 10.04, 10.49], [6.56, 1.17, 9.05], [1.44, 5.08, 7.17], [9.27, 7.27, 4.54], [9.27, 2.48, 5.35], [0.04, 6.62, 2.87], [5.22, 5.56, 9.03], [7.34, 8.62, 3.27], [7.52, 9.59, 7.52], [5.48, 9.54, 1.4], [1.63, 7.44, 0.83], [10.88, 5.76, 0.44], [11.17, 0.67, 5.18], [0.57, 3.31, 5.12], [0.17, 9.32, 4.84], [2.03, 11.15, 10.41], [0.28, 3.8, 9.98], [6.08, 3.4, 10.35], [7.64, 5.62, 10.14], [4.95, 1.84, 3.77], [6.6, 1.09, 0.42], [6.96, 3.51, 3.22], [4.9, 4.57, 4.45], [9.01, 1.26, 1.34], [2.99, 5.18, 0.44], [8.71, 0.57, 7.64], [11.14, 1.27, 9.63], [10.73, 2.14, 3.08], [9.87, 4.57, 6.89], [0.31, 0.64, 1.0], [9.34, 4.84, 3.59], [1.5, 7.65, 6.41], [3.81, 7.2, 10.28], [3.69, 0.03, 8.34], [3.68, 6.34, 7.33], [10.16, 10.8, 3.03], [10.3, 8.29, 1.11], [2.73, 9.06, 4.52], [4.75, 7.41, 4.72]], "Si": [[10.4, 0.91, 2.11], [8.7, 3.59, 6.45], [4.31, 8.97, 4.88], [3.07, 0.88, 9.58], [7.77, 0.25, 1.15], [7.67, 7.49, 4.35], [10.32, 6.08, 4.07], [1.53, 9.07, 5.63], [8.67, 6.65, 9.43], [9.55, 9.14, 11.17], [0.11, 7.06, 1.33], [0.07, 5.37, 10.14], [7.07, 8.07, 7.38], [10.76, 2.17, 4.71], [6.12, 5.02, 10.25], [5.91, 1.79, 10.36], [4.32, 5.15, 1.35], [4.31, 7.12, 8.65], [4.14, 6.0, 4.17], [7.77, 4.69, 3.97], [2.31, 6.24, 6.46], [2.49, 6.57, 10.95], [0.41, 0.14, 10.66], [8.97, 10.28, 7.09], [5.31, 3.32, 3.39], [0.22, 4.28, 6.42], [6.26, 9.71, 2.74], [7.35, 1.45, 7.66], [0.68, 2.57, 8.99], [10.39, 10.56, 4.63], [3.37, 9.86, 7.56]]}}, "density": {"method": "The volume that VASP's r²SCAN+rVV10 gave after the learned potential's quench.", "known_error": "It was 4% from the measured density (root mean square) in 45 oxide glasses and dense films.", "g_per_cm3": 2.41}, "thermal_conductivity": {"method": "Calculated by the harmonic theory of Allen and Feldman, in r²SCAN+rVV10 without spin, by our plane-wave PAW DFT code. That relaxed the cell's atoms again at its volume, to 0.003 eV/Å, and found its force constants by perturbation theory, at 500 eV and Γ. They were interpolated to 4×4×4 wavevectors, with the long-ranged forces of the Born charges. A mode's diffusivity sums its couplings to the others by the heat flux, and we gave that sum's delta function a Gaussian's standard deviation of 1.4 meV, which is four spacings of the lower half of the modes. The modes have Bose–Einstein statistics, and the structure is frozen at every temperature. Anharmonicity, the long free paths of sound waves, any electrons' heat and a film's interfaces are left out.", "known_error": "It usually reads low, and it failed its check on films. For about 55 bulk oxide glasses at room temperature, it gave a median 0.8 of the measured value, and 0.65 to 1.1 for eight in ten. About a quarter of those were measured as diffusivities, which we multiplied by our own heat capacities. For 19 oxide and nitride films the median was 0.8 too, but that range was 0.5 to 1.6, and it predicted the changes between one laboratory's films no better than assuming none. In–Zn and In–Ga–Zn oxides read 0.45 to 0.75, and no oxide of Hf or Zr could be checked. Other temperatures are nearly unchecked, and the cold values can be much lower still, as Si₃N₄'s was at 100 K.", "at_300_k_w_per_m_k": 0.905, "along_x_y_and_z_at_300_k_w_per_m_k": [0.896, 0.933, 0.887], "by_temperature_w_per_m_k": {"100 K": 0.448, "150 K": 0.622, "200 K": 0.745, "250 K": 0.836, "300 K": 0.905, "400 K": 1.0, "500 K": 1.06, "600 K": 1.1}}, "dielectric_response": {"method": "Perturbation theory in r²SCAN+rVV10 by our DFT code, on a shifted 2×2×2 mesh, with the ions' part from the harmonic modes at Γ. One soft mode can dominate that part in a cell.", "known_error": "These weren't themselves checked against measurements. In 356 oxide cells both constants were a median 2% above those of a method in VASP, whose static constant erred by about 25% against measured oxides. That one was 1.6 to 1.8 times too high for five of nine films with much La or Zr, and only 0.4 to 0.6 of the four highest measured constants, those of Nb₂O₅, SrTa₂O₆, LaLuO₃ and a bismuth borate.", "electronic_dielectric_constant": 2.24, "static_dielectric_constant": 5.45, "mean_born_charges_e": {"Na": 1.09, "O": -1.62, "Si": 3.18}}, "run_times": ["r²SCAN+rVV10 relaxation, perturbation theory with a field and Allen–Feldman sums in our DFT code (102 atoms): 455 s on 16 vCPUs (AMD EPYC)."]}